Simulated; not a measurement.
{"formula": "MgZr4InC2", "space_group": "P-6m2", "property": "relaxed structure and formation energy", "method": {"name": "r²SCAN", "program": "dft", "known_error": "On alloys and other crystals with few anions or none in our tests, it missed measured formation enthalpies by 0.05 eV per atom and volumes by 1.5% on average. Its competing phases and elements may have used any of our builds. Put on one zero, their energies agreed within 0.13 meV per atom in nine of ten, but about one magnetic run in fifty ended in another state."}, "notes": ["A learned potential took the relaxation's first steps, and DFT finished it. No distortion of lower symmetry was looked for, except any that an order of spins or orbitals brings, so the crystal may be unstable against one.", "The hull is built from a list of measured and predicted phases of these elements, in the same method. Most of those were relaxed by a learned potential and then loosely by DFT, which in a few left the potential's cell as it was.", "In our tests the cohesive energies of 22 transition metals missed by 0.4 eV per atom on average, and a compound carries its elements' errors in proportion.", "The states at the Fermi level are averaged over about 0.1 eV.", "A label such as Zr1 counts that element's sites, in the structure's order.", "Our list of phases has no other structure of this formula, so none was compared."], "values": {"formation_energy_eV_per_atom": -0.679, "energy_above_hull_meV_per_atom": 19, "cohesive_energy_eV_per_atom": 5.94, "band_gap_eV": 0.0, "states_at_fermi_level_per_eV_per_atom": 0.61, "unenhanced_sommerfeld_coefficient_mJ_per_K2_per_mol_of_atoms": 1.43, "density_g_per_cm3": 5.83, "volume_Å3_per_atom": 18.78, "magnetic_order": "none", "dimensions_of_bonding": 3, "is_polar": false, "nearest_neighbours_Å": {"Zr–C": 2.3, "Zr–In": 3.18, "Mg–Mg": 3.35}, "neighbours": {"Mg": "6 Mg at 3.35 Å and 6 Zr at 3.35 Å [anticuboctahedron]", "Zr1": "3 C at 2.30 Å, 9 Zr (3 at 3.15 and 6 at 3.35 Å) and 3 In at 3.18 Å", "Zr2": "3 C at 2.30 Å, 9 Zr (3 at 3.15 and 6 at 3.35 Å) and 3 Mg at 3.35 Å", "In": "6 Zr at 3.18 Å and 6 In at 3.35 Å [anticuboctahedron]", "C": "6 Zr at 2.30 Å [CZr₆ octahedron, angles 87 to 94°]"}, "lowest_mixture_of_other_formulas": [{"formula": "Zr3C2", "space_group": "Fddd", "share_of_atoms": 0.312, "formation_energy_eV_per_atom": -0.885, "structure_is_from": "OQMD"}, {"formula": "Zr3InC", "space_group": "Cmcm", "share_of_atoms": 0.312, "formation_energy_eV_per_atom": -0.683, "structure_is_from": "Alexandria"}, {"formula": "Zr2InC", "space_group": "P6_3/mmc", "share_of_atoms": 0.25, "formation_energy_eV_per_atom": -0.832, "structure_is_from": "the Materials Project"}, {"formula": "Mg", "share_of_atoms": 0.125}], "energy_above_that_mixture_meV_per_atom": 19}, "structure": {"cell": {"a": 3.346, "c": 15.494}, "sites": [["Mg", "1a", 0, 0, 0], ["Zr", "2g", 0, 0, 0.3369], ["Zr", "2h", "1/3", "2/3", 0.1764], ["In", "1d", "1/3", "2/3", 0.5], ["C", "2i", "2/3", "1/3", 0.2569]], "relaxed_in": "r²SCAN", "before_relaxation": {"source": "a calculated one from the Open Quantum Materials Database", "space_group": "P-6m2", "cell": {"a": 3.356, "c": 15.496}, "sites": [["Mg", "1a", 0, 0, 0], ["Zr", "2g", 0, 0, 0.3353], ["Zr", "2h", "1/3", "2/3", 0.1743], ["In", "1d", "1/3", "2/3", 0.5], ["C", "2i", "2/3", "1/3", 0.2551]]}}, "notes_on_the_results": {"notes": ["Through its 3 C, each Zr shares edges with 3 Zr, and corners with 9 Zr (Zr–C–Zr 93 to 180°). That count leaves out Mg and In.", "The formation energy is relative to hcp Mg, ω-Zr (lower in r²SCAN than its usual form), tetragonal In and graphite.", "No lower state came from starting with parallel spins."]}, "run_times": {"relaxation_and_ground_state": ["The learned potential PET-MAD, first guess at the structure, which DFT may not use (8 atoms): 16 s on 4 vCPUs (AMD EPYC).", "r²SCAN single point, 5 runs (8 atoms): from 7 s (363 k-points, light settings) to 21 s (900 k-points) on 4 vCPUs (AMD EPYC), summing to 74 s.", "r²SCAN relaxation (8 atoms, 363 k-points, 5 steps): 18 s on 4 vCPUs (AMD EPYC).", "r²SCAN single point with band energies (8 atoms, 432 k-points, bands at 150 k-points): 26 s on 4 vCPUs (AMD EPYC).", "Together these used 8.9 vCPU-minutes."]}}